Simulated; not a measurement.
{"formula": "Cu2MnSnTe3S", "space_group": "Cm", "property": "magnetocrystalline anisotropy and orbital moments", "method": {"name": "r²SCAN with spin–orbit coupling, in the projected form, by second variation", "program": "dft", "known_error": "On insulators with first-row d³ or high-spin d⁵ ions in our tests, it missed the measured anisotropy by up to 0.35 meV per magnetic atom. On eight of those in the DFT code, second variation missed by up to 0.13 meV, which was half of that crystal's measured value, and gave the wrong sign for one with a tiny anisotropy. r²SCAN has no unique form for spins that can tilt. On 60 random magnets with small cells, in the DFT code but with older PAW data and coarser k-meshes, the spin–orbit part in its multicollinear form, which we trust less, differed from the projected form's by a median of 21%, and had the other sign for 6. In the projected form, second variation came within 10% of self-consistent runs for 56 of the 58 of those that had both."}, "notes": ["The anisotropy is for 0 K, and includes the dipolar energy. We haven't tested the orbital moments against measurements.", "The remaining notes are on the crystal's structure and ground state.", "Without a U, the gap in r²SCAN+rVV10 of a compound with moments on an open d shell can be several times too narrow.", "r²SCAN+rVV10 can choose the wrong magnetic order, or give one to a crystal that really has none."], "structure": {"cell": {"a": 8.443, "b": 8.444, "c": 7.249, "beta": 125.16}, "sites": [["Cu", "4b", 0, 0.2249, 0], ["Mn", "2a", 0.4517, 0, 0.4487], ["Sn", "2a", 0.0016, 0, 0.4728], ["Te", "2a", 0.5978, 0, 0.1971], ["Te", "4b", 0.1274, 0.261, 0.7554], ["S", "2a", 0.1046, 0, 0.2105]], "relaxed_in": "r²SCAN+rVV10", "starting_structure": "a calculated one from the Open Quantum Materials Database"}, "values": {"anisotropy_constant_MJ_per_m3": 0.073, "anisotropy_energy_meV_per_magnetic_atom": 0.097, "easy_axis": "[0.48 −0.14 1]", "hard_axis": "[1 −0.25 −0.04]", "direction_is_clear_of_the_known_error": false, "orbital_moments_μB": {"spins along [0.48 −0.14 1]": {"Mn": 0.022}, "spins along [0.39 1 0.30]": {"Mn": 0.02}}}, "ground_state": {"method": "r²SCAN+rVV10", "program": "dft", "energy_above_hull_meV_per_atom": 84, "magnetic_order": "antiferromagnetic"}, "notes_on_the_results": {"notes": ["In the calculated order, spins are opposed in half of the Mn–Mn pairs at 5.97 Å and in none at 7.25 Å. The real crystal's pattern can be another.", "Spin–orbit coupling is added to the collinear state by second variation. In r²SCAN the spin moments within atomic spheres are Mn ±4.13 μB. Without spin–orbit coupling, and on a rough k-mesh, the gap is about 0.3 eV.", "The easiest direction comes out as [0.48 −0.14 1]. Spins along [0.39 1 0.30] cost 0.097 meV per magnetic atom more, and along [1 −0.25 −0.04], the hardest, 0.347. The barrier between the first two is K = 0.073 MJ/m³, to within about 0.003 from the k-points and their smearing. In our tests on insulators semilocal functionals have missed by as much as this K, so which direction is easiest is in some doubt. The order has less symmetry than the crystal, and this is for the domain whose spins are reversed by the shortest step along [1 −1 0] and kept by that along [110].", "In meV per magnetic atom, the energy along [0.39 1 0.30] less that along [0.48 −0.14 1] is made of +0.105 from spin–orbit coupling in second variation and −0.008 from the dipolar fields between the atoms (without a sample's shape). Half the change in each element's spin–orbit energy is Cu +0.008, Mn +0.103, Sn +0.006, Te −0.020, S −0.001. That splits what two elements cause together equally between them, and would add up to the first part if second order were exact.", "Orbital moments are means over a site's atoms, projected on orthogonalised (Löwdin) atomic orbitals, in second variation, and positive where parallel to the atom's spin.", "The dipolar part is summed over the spin density of the run without spin–orbit coupling. It leaves out each atom's field on itself, taking an atom to be all the points that lie nearest to it. With touching spheres as the atoms, it would be −0.010 meV per magnetic atom, in place of −0.008.", "In its projected form, r²SCAN sees the spin density only along the direction that is being tested, so a tilt of the spins away from that direction has no exchange field.", "The finest k-mesh has 320 points, with a smearing of 0.05 eV. The directions are compared by their free energies at that smearing. The PAW data and the cutoff, of 528 eV, are the defaults of the DFT code."]}, "run_times": {"this_property": ["r²SCAN single point (16 atoms, 40 k-points, spin-polarised): 80 s on 8 vCPUs (Intel Xeon).", "NumPy and SciPy, dipolar sum over the spin density: 19 s on 8 vCPUs (Intel Xeon).", "r²SCAN single point with force-theorem magnetic anisotropy, continued from the converged state, 2 runs (16 atoms, 40 k-points, spin-polarised): 2.4 min and 12 min (320-point k-mesh for the non-self-consistent bands) on 8 vCPUs (Intel Xeon).", "Together these used 2.1 vCPU-hours."]}}